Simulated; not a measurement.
{"formula": "MgV(CO3)2", "space_group": "R-3", "property": "magnetocrystalline anisotropy and orbital moments", "method": {"name": "r²SCAN with spin–orbit coupling, in the projected form, by second variation", "program": "dft", "known_error": "On insulators with first-row d³ or high-spin d⁵ ions in our tests, it missed the measured anisotropy by up to 0.35 meV per magnetic atom. On eight of those in the DFT code, second variation missed by up to 0.13 meV, which was half of that crystal's measured value, and gave the wrong sign for one with a tiny anisotropy. r²SCAN has no unique form for spins that can tilt. On 60 random magnets with small cells, in the DFT code but with older PAW data and coarser k-meshes, the spin–orbit part in its multicollinear form, which we trust less, differed from the projected form's by a median of 21%, and had the other sign for 6. In the projected form, second variation came within 10% of self-consistent runs for 56 of the 58 of those that had both."}, "notes": ["These values belong to the calculated collinear order, which may well not be the real one, and another order would have others.", "Spin–orbit coupling is added to the collinear state by second variation. In r²SCAN the spin moments within atomic spheres are V ±2.30 μB. This calculation leaves out the U, so its moments and gap differ from the ground state's. Without spin–orbit coupling, and on a rough k-mesh, the gap is about 2.3 eV.", "The anisotropy is for 0 K, and includes the dipolar energy. We haven't tested the orbital moments against measurements.", "The remaining notes are on the crystal's structure and ground state.", "In our tests on oxides, the gap in r²SCAN with a U missed measured ones by 0.5 eV on average, and was about as often too wide as too narrow.", "r²SCAN+U can choose the wrong magnetic order, or give one to a crystal that really has none."], "caution": "Some of these results are doubtful; see the notes after them.", "values": {"anisotropy_constant_MJ_per_m3": 0.032, "anisotropy_energy_meV_per_magnetic_atom": 0.019, "easy_axis": "[−0.02 1 0]", "hard_axis": "[1 0.48 −0.76]", "direction_is_clear_of_the_known_error": false, "orbital_moments_μB": {"spins along [−0.02 1 0]": {"V": -0.027}, "spins along [1 0.52 0.10]": {"V": -0.027}}}, "structure": {"cell": {"a": 4.689, "c": 15.048}, "sites": [["Mg", "3a", 0, 0, 0], ["V", "3b", 0, 0, 0.5], ["C", "6c", 0, 0, 0.2515], ["O", "18f", 0.0085, 0.2782, 0.7487]], "relaxed_in": "r²SCAN+U (U = 1 eV on V)", "starting_structure": "a calculated one from the Open Quantum Materials Database"}, "ground_state": {"method": "r²SCAN+U", "program": "dft", "energy_above_hull_meV_per_atom": 15, "magnetic_order": "antiferromagnetic"}, "notes_on_the_results": {"notes": ["In the calculated order, spins are opposed in 2/3 of the V–V pairs at 4.69 Å and in 2/3 at 5.70 Å. The real crystal's pattern can be another.", "The easiest direction comes out as [−0.02 1 0]. Spins along [1 0.52 0.10] cost 0.0189 meV per magnetic atom more, and along [1 0.48 −0.76], the hardest, 0.0318. The barrier between the first two is K = 0.0317 MJ/m³. K is less than semilocal functionals usually miss by in an insulator, so which direction is easier isn't settled. The order has less symmetry than the crystal, and this is for the domain whose spins are reversed by the shortest step along [110] and kept by that along b.", "In meV per magnetic atom, the energy along [1 0.52 0.10] less that along [−0.02 1 0] is made of +0.0025 from spin–orbit coupling in second variation and +0.0164 from the dipolar fields between the atoms (without a sample's shape). Half the change in each element's spin–orbit energy is Mg +0.0000, V +0.0025, C +0.0000, O +0.0000. That splits what two elements cause together equally between them, and would add up to the first part if second order were exact.", "Orbital moments are means over a site's atoms, projected on orthogonalised (Löwdin) atomic orbitals, in second variation, and positive where parallel to the atom's spin.", "The dipolar part is summed over the spin density of the run without spin–orbit coupling. It leaves out each atom's field on itself, taking an atom to be all the points that lie nearest to it. With touching spheres as the atoms, it would be +0.0167 meV per magnetic atom, in place of +0.0164.", "In its projected form, r²SCAN sees the spin density only along the direction that is being tested, so a tilt of the spins away from that direction has no exchange field.", "The finest k-mesh has 432 points, with a smearing of 0.05 eV. The directions are compared by their free energies at that smearing. The PAW data and the cutoff, of 594 eV, are the defaults of the DFT code."]}, "run_times": {"this_property": ["r²SCAN single point (20 atoms, 54 k-points, spin-polarised): 34 s on 4 vCPUs (Intel Xeon).", "NumPy and SciPy, dipolar sum over the spin density: 19 s on 4 vCPUs (Intel Xeon).", "r²SCAN single point with force-theorem magnetic anisotropy, continued from the converged state (20 atoms, 54 k-points, 432-point k-mesh for the non-self-consistent bands, spin-polarised): 5.3 min on 4 vCPUs (Intel Xeon).", "Together these used 25 vCPU-minutes."]}}